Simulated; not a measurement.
{"formula": "PaPo2", "space_group": "Immm", "property": "Bader charges", "method": {"name": "r²SCAN+rVV10, with Bader's analysis of the density", "program": "our DFT code", "known_error": "In our tests on over 100 crystals, our DFT code's and VASP's mean charges of an element differed by 0.01 e in the median, and by about 0.3 e at most, in perchlorates, where our DFT code's match a calculation with all the electrons."}, "notes": ["Sites are numbered by element in the order of the structure's list, and are given only where an element's atoms differ by 0.05 e or more.", "A Bader charge is not an oxidation state: in a salt it's usually smaller, and in an alloy it also counts how the atoms share the space.", "Our own script averages the atoms' charges, and gives any maximum of the density on a bond between two like atoms of a non-metal or metalloid to those atoms.", "Electrons between the atoms, as in an electride, count as an atom's unless the density has a maximum there.", "The values leave out spin–orbit coupling.", "The remaining notes are on the crystal's structure and ground state.", "Nearly all the compounds of Po from which the hull is built are copies of like elements' compounds, so a missing competing phase is likelier than usual.", "Few compounds of Pa have been made, so a missing competing phase is likelier than usual.", "A partly filled 5f shell has several states in r²SCAN, and a calculation can end in one that is up to 0.1 eV per atom above the lowest, with another gap and another ranking of the magnetic orders. In our tests, r²SCAN's volumes for metals with moments on uranium, plutonium or americium ran from 6% too small to 15% too large.", "The ground state's moments on protactinium are the spins alone, without the orbital moments that spin–orbit coupling brings. The real moments on protactinium, and their order, may be quite different, and in many such metals they vanish.", "DFT can miss strong correlation in the 5f bands of protactinium, so the real states at the Fermi level may be quite different.", "r²SCAN+rVV10 can give a metal moments that are too large, or that the real one lacks, and can choose the wrong order."], "caution": "The crystal's structure or ground state is in some doubt; see the notes after the results.", "structure": {"cell": {"a": 4.253, "b": 6.506, "c": 14.47}, "sites": [["Pa", "4i", 0, 0, 0.3683], ["Po", "4g", 0, 0.2476, 0], ["Po", "4j", 0.5, 0, 0.2028]], "relaxed_in": "r²SCAN+rVV10", "starting_structure": "a guess, made by putting other elements into another crystal's structure, with its cell estimated from like compounds, by learned potentials and a fit to DFT's volumes"}, "values": {"mean_charges_e": {"Pa": 1.59, "Po": -0.8}, "charges_of_unlike_sites_e": {"Po1": -0.69, "Po2": -0.9}, "mean_basin_volumes_Å3": {"Pa": 24.3, "Po": 37.9}}, "ground_state": {"method": "r²SCAN+rVV10", "program": "our DFT code", "energy_above_hull_meV_per_atom": 0, "magnetic_order": "antiferromagnetic", "kind_of_order_is_decided_in_this_method": false}, "notes_on_the_results": {"notes": ["The remaining notes are on the crystal's structure and ground state.", "Rough estimates put some other structures of this formula higher. They rest partly on a stored DFT result in our DFT code's r²SCAN+D4, shifted by a fit to the scale of our DFT code's r²SCAN+rVV10, and partly on structures that a learned potential relaxed, and DFT didn't.", "The magnetic order is undecided, since the lowest states are too close to rank with confidence.", "Spin–orbit coupling takes the ground state's density of states at the Fermi level from 0.51 to 0.72 per eV per atom. So large a change may come from a sharp peak, and is then unreliable."]}, "run_times": {"this_property": ["Our DFT code, r²SCAN+rVV10 single point with Bader charges (12 atoms, 240 k-points, spin-polarised): 7.2 min on 16 vCPUs (Intel Xeon)."]}}